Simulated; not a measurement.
{"material": "amorphous HfO₂ on 3C-SiC", "family": "amorphous insulators on silicon, germanium and other cubic channels", "design": {"channel": "3C-SiC", "host": "Hf", "guest": "Hf", "share": 0.1, "nitrogen": 0}, "what": "one periodic stack of amorphous HfO₂ and 3C-SiC(001), with two interfaces", "formula": "Hf26C60O72Si70", "method": "A stack is periodic, with two abrupt interfaces on 3C-SiC(001), and has no native oxide, interlayer, hydrogen or fixed charge. Both of the channel's faces end in Si. The insulator has just enough extra anions to take the electrons of the faces' cut bonds. The insulator was melted and quenched between the faces by the learned potential PET-MAD, with every mass set to 25 u, under restraints that keep the channel whole, its back bonds free of anions, the anions apart and the film unpolarised. Then r²SCAN relaxed it for up to about eight steps at one k-point, with the channel's inner planes held, and lined up the two sides by the potentials at their atoms. The insulator's edges are medians over 6 cells of the glass alone, which PET-MAD quenched and r²SCAN relaxed. They are from PBE0 with 1/ε∞ of exact exchange, in one snapshot of PET-MAD's zero-point and 300 K vibrations. The channel's edges are HSE06's at r²SCAN's lattice, with the valence edge raised as spin–orbit coupling raises r²SCAN's. The code is our DFT code, but for the channel's lattice and spin–orbit shift and the glass's ε∞, which are VASP's.", "check_against_measurements": {"summary": "This method failed its check, against internal photoemission from one group on 12 channels and photoemission from seven groups on silicon. Between channels, a change in the insulator's conduction edge over the channel's valence edge was 0.68 eV off (root mean square), where 0.5 was allowed and predicting no change gives 0.70. A change of insulator was 0.69 eV off for electrons, against 0.64, and 0.87 for holes, against 0.92. Without silica, both were about twice as far off as predicting no change. Against internal photoemission, the conduction edges of insulators other than silica lay 0.5 eV too low on silicon, on average, and 0.5 eV too high on germanium. Barriers for holes were 0.7 eV too high on average, and Al₂O₃'s and HfO₂'s on silicon 0.9 to 2.3 eV too high. Nine of the alloy channels weren't compared, SiGe among them. The channel's gap, which the barrier for electrons subtracts, is unchecked, as are the density, the permittivity and the bonds.", "properties": {}}, "caveats": ["The potential feels no long-range field, and it sets where the ions near the interface end up, and so the interface's dipole. Melting eight pairs again in r²SCAN moved their mean barriers by up to 0.7 eV, and the standard errors leave that out.", "A stack has a gap if r²SCAN gives it over 0.3 eV at its one k-point. The others are averaged in, and the mean is unsound if they are the majority.", "By our own rule, a cell is partly crystallised if its cations' strongest Bragg peak is over half a perfect crystal's. Glassy ones have 0.15 to 0.4 of it, and some lie between.", "The hybrid's gaps of these glasses can miss those of real films by about 2 eV either way. Silica's is 9.9 eV against a measured 8.9 (Afanas'ev and Stesmans, 2000)."], "this_stack": {"electron_barrier_ev": 2.387, "hole_barrier_ev": 1.621, "r2scan_gap_at_one_k_point_ev": 2.722}, "mean_of_all_stacks": {"electron_barrier_ev": 2.367, "hole_barrier_ev": 1.643, "percent_with_a_gap": 100.0}, "partly_crystallised": false, "strongest_bragg_peak_of_the_cations": 0.301, "mean_atom_of_the_channel_faces": {"bonds_to_insulator_anions": 2.0, "bonds_to_insulator_cations": 0.0, "bonds_along_the_face": 0.0, "share_with_under_four_bonds": 0.0}, "largest_force_left_ev_angstrom": 0.095, "quench_ps": 13.8, "structure_from_learned_potential": {"lattice_angstrom": [[8.708, 4.354, 0.0], [-4.354, 8.708, 0.0], [0.0, 0.0, 29.371]], "sites_fractional": [["Si", 0.0155, 0.0046, 0.442], ["Si", 0.3063, 0.0999, 0.4428], ["Si", 0.1977, 0.399, 0.4435], ["Si", 0.494, 0.5013, 0.4455], ["Si", 0.361, 0.8032, 0.4464], ["Si", 0.7308, 0.8996, 0.4512], ["Si", 0.6026, 0.2011, 0.4441], ["Si", 0.9008, 0.2993, 0.4436], ["Si", 0.7967, 0.5985, 0.4426], ["Si", 0.0843, 0.6947, 0.4412], ["C", 0.2512, 0.2507, 0.4075], ["C", 0.3444, 0.9496, 0.4054], ["C", 0.4458, 0.6566, 0.4117], ["C", 0.5508, 0.3535, 0.4086], ["C", 0.6535, 0.0437, 0.4117], ["C", 0.7506, 0.7519, 0.4087], ["C", 0.8473, 0.4487, 0.4076], ["C", 0.9536, 0.1519, 0.4071], ["C", 0.0498, 0.85, 0.4059], ["C", 0.1462, 0.5472, 0.4067], ["Si", 0.1019, 0.2011, 0.37], ["Si", 0.1985, 0.9001, 0.3688], ["Si", 0.2984, 0.6004, 0.3709], ["Si", 0.4006, 0.3008, 0.3706], ["Si", 0.5015, 0.9966, 0.3719], ["Si", 0.5977, 0.7039, 0.3723], ["Si", 0.6988, 0.4001, 0.3703], ["Si", 0.8007, 0.0985, 0.3714], ["Si", 0.8987, 0.8005, 0.3699], ["Si", 0.9979, 0.4985, 0.3698], ["C", 0.15, 0.05, 0.3336], ["C", 0.45, 0.15, 0.3336], ["C", 0.35, 0.45, 0.3336], ["C", 0.65, 0.55, 0.3336], ["C", 0.55, 0.85, 0.3336], ["C", 0.85, 0.95, 0.3336], ["C", 0.75, 0.25, 0.3336], ["C", 0.05, 0.35, 0.3336], ["C", 0.95, 0.65, 0.3336], ["C", 0.25, 0.75, 0.3336], ["Si", 0.0, 0.0, 0.2965], ["Si", 0.3, 0.1, 0.2965], ["Si", 0.2, 0.4, 0.2965], ["Si", 0.5, 0.5, 0.2965], ["Si", 0.4, 0.8, 0.2965], ["Si", 0.7, 0.9, 0.2965], ["Si", 0.6, 0.2, 0.2965], ["Si", 0.9, 0.3, 0.2965], ["Si", 0.8, 0.6, 0.2965], ["Si", 0.1, 0.7, 0.2965], ["C", 0.25, 0.25, 0.2594], ["C", 0.35, 0.95, 0.2594], ["C", 0.45, 0.65, 0.2594], ["C", 0.55, 0.35, 0.2594], ["C", 0.65, 0.05, 0.2594], ["C", 0.75, 0.75, 0.2594], ["C", 0.85, 0.45, 0.2594], ["C", 0.95, 0.15, 0.2594], ["C", 0.05, 0.85, 0.2594], ["C", 0.15, 0.55, 0.2594], ["Si", 0.1, 0.2, 0.2224], ["Si", 0.2, 0.9, 0.2224], ["Si", 0.3, 0.6, 0.2224], ["Si", 0.4, 0.3, 0.2224], ["Si", 0.5, 1.0, 0.2224], ["Si", 0.6, 0.7, 0.2224], ["Si", 0.7, 0.4, 0.2224], ["Si", 0.8, 0.1, 0.2224], ["Si", 0.9, 0.8, 0.2224], ["Si", 1.0, 0.5, 0.2224], ["C", 0.15, 0.05, 0.1853], ["C", 0.45, 0.15, 0.1853], ["C", 0.35, 0.45, 0.1853], ["C", 0.65, 0.55, 0.1853], ["C", 0.55, 0.85, 0.1853], ["C", 0.85, 0.95, 0.1853], ["C", 0.75, 0.25, 0.1853], ["C", 0.05, 0.35, 0.1853], ["C", 0.95, 0.65, 0.1853], ["C", 0.25, 0.75, 0.1853], ["Si", 0.0, 0.0, 0.1482], ["Si", 0.3, 0.1, 0.1482], ["Si", 0.2, 0.4, 0.1482], ["Si", 0.5, 0.5, 0.1482], ["Si", 0.4, 0.8, 0.1482], ["Si", 0.7, 0.9, 0.1482], ["Si", 0.6, 0.2, 0.1482], ["Si", 0.9, 0.3, 0.1482], ["Si", 0.8, 0.6, 0.1482], ["Si", 0.1, 0.7, 0.1482], ["C", 0.25, 0.25, 0.1112], ["C", 0.35, 0.95, 0.1112], ["C", 0.45, 0.65, 0.1112], ["C", 0.55, 0.35, 0.1112], ["C", 0.65, 0.05, 0.1112], ["C", 0.75, 0.75, 0.1112], ["C", 0.85, 0.45, 0.1112], ["C", 0.95, 0.15, 0.1112], ["C", 0.05, 0.85, 0.1112], ["C", 0.15, 0.55, 0.1112], ["Si", 0.1021, 0.2012, 0.0713], ["Si", 0.2027, 0.898, 0.0759], ["Si", 0.2989, 0.595, 0.0743], ["Si", 0.3954, 0.2971, 0.0722], ["Si", 0.4998, 0.9992, 0.0749], ["Si", 0.6, 0.6995, 0.0758], ["Si", 0.703, 0.4001, 0.0731], ["Si", 0.8007, 0.1034, 0.0743], ["Si", 0.8987, 0.8035, 0.0765], ["Si", 0.9971, 0.4987, 0.0722], ["C", 0.1578, 0.0437, 0.0374], ["C", 0.4484, 0.1442, 0.0356], ["C", 0.342, 0.4457, 0.0333], ["C", 0.6489, 0.5524, 0.0379], ["C", 0.5516, 0.8484, 0.0393], ["C", 0.8506, 0.9523, 0.0393], ["C", 0.7528, 0.2503, 0.0339], ["C", 0.0442, 0.3504, 0.0294], ["C", 0.9472, 0.6584, 0.0397], ["C", 0.2521, 0.7477, 0.0399], ["Si", 0.0062, 0.9888, 0.0045], ["Si", 0.3115, 0.0631, 0.9979], ["Si", 0.1825, 0.4271, 0.9908], ["Si", 0.5003, 0.495, 0.0018], ["Si", 0.4068, 0.7812, 0.0041], ["Si", 0.6972, 0.9107, 0.0039], ["Si", 0.5977, 0.2007, 0.0008], ["Si", 0.8989, 0.2715, 0.9897], ["Si", 0.793, 0.6285, 0.0039], ["Si", 0.0972, 0.7126, 0.005], ["O", 0.3955, 0.3222, 0.6535], ["O", 0.8797, 0.9592, 0.4709], ["O", 0.3556, 0.8982, 0.7929], ["O", 0.1937, 0.322, 0.8306], ["O", 0.7899, 0.7936, 0.6656], ["O", 0.1793, 0.3661, 0.9397], ["Hf", 0.8167, 0.1589, 0.8772], ["Hf", 0.0519, 0.214, 0.7856], ["O", 0.2555, 0.1145, 0.6402], ["O", 0.6136, 0.8524, 0.5867], ["Hf", 0.0697, 0.9305, 0.8456], ["O", 0.4269, 0.5217, 0.7173], ["O", 0.4168, 0.2248, 0.8705], ["O", 0.6789, 0.3607, 0.8688], ["O", 0.0491, 0.3501, 0.4693], ["O", 0.3329, 0.5315, 0.8621], ["O", 0.4983, 0.1541, 0.7136], ["Hf", 0.7203, 0.8389, 0.8559], ["O", 0.0326, 0.6767, 0.7201], ["O", 0.4513, 0.1578, 0.4683], ["O", 0.1044, 0.7227, 0.6272], ["O", 0.7872, 0.6339, 0.7351], ["Hf", 0.2394, 0.6377, 0.7083], ["Hf", 0.4525, 0.0279, 0.8444], ["O", 0.9818, 0.499, 0.8721], ["Hf", 0.5993, 0.5593, 0.7499], ["O", 0.4157, 0.8959, 0.4873], ["O", 0.6674, 0.6092, 0.6137], ["Hf", 0.2814, 0.6492, 0.589], ["Hf", 0.1917, 0.9243, 0.6481], ["O", 0.6657, 0.8359, 0.4972], ["Hf", 0.8805, 0.8309, 0.7314], ["O", 0.1544, 0.7397, 0.847], ["O", 0.2752, 0.8718, 0.5837], ["O", 0.7744, 0.0207, 0.7238], ["O", 0.2485, 0.0161, 0.867], ["O", 0.5028, 0.3417, 0.7807], ["O", 0.5433, 0.6013, 0.8129], ["O", 0.8426, 0.2881, 0.935], ["O", 0.3625, 0.9148, 0.975], ["Hf", 0.4484, 0.9229, 0.5521], ["O", 0.0076, 0.2207, 0.6247], ["O", 0.7158, 0.3906, 0.7324], ["Hf", 0.8099, 0.4899, 0.9022], ["O", 0.7451, 0.771, 0.9766], ["Hf", 0.4497, 0.9467, 0.7326], ["Hf", 0.3677, 0.3197, 0.7229], ["O", 0.1594, 0.0527, 0.4691], ["O", 0.7001, 0.1654, 0.6439], ["O", 0.0271, 0.1556, 0.8638], ["O", 0.2198, 0.7376, 0.4709], ["O", 0.8217, 0.1971, 0.8093], ["O", 0.5506, 0.3498, 0.9742], ["O", 0.8133, 0.822, 0.7973], ["O", 0.0382, 0.9984, 0.7843], ["Hf", 0.3644, 0.7178, 0.8287], ["O", 0.0513, 0.8504, 0.9757], ["O", 0.2673, 0.8536, 0.7072], ["O", 0.3456, 0.4499, 0.47], ["O", 0.8407, 0.515, 0.9685], ["O", 0.2817, 0.1412, 0.9524], ["O", 0.4552, 0.641, 0.9754], ["O", 0.3777, 0.67, 0.6471], ["O", 0.4772, 0.9461, 0.6595], ["Hf", 0.9171, 0.4744, 0.7196], ["O", 0.5522, 0.7679, 0.7235], ["O", 0.2211, 0.2033, 0.748], ["O", 0.9419, 0.6463, 0.4681], ["Hf", 0.131, 0.5192, 0.8288], ["O", 0.9654, 0.1197, 0.9738], ["O", 0.6493, 0.5536, 0.4747], ["Hf", 0.8985, 0.6618, 0.6238], ["O", 0.9208, 0.4844, 0.6525], ["O", 0.8633, 0.6712, 0.5583], ["Hf", 0.6627, 0.6835, 0.547], ["Hf", 0.4892, 0.4023, 0.8446], ["O", 0.8868, 0.9448, 0.8805], ["O", 0.563, 0.0477, 0.7867], ["O", 0.5016, 0.8336, 0.8642], ["Hf", 0.886, 0.1282, 0.6671], ["O", 0.0048, 0.9566, 0.6759], ["O", 0.2084, 0.4599, 0.5863], ["O", 0.6479, 0.0439, 0.8732], ["O", 0.7301, 0.6658, 0.8875], ["Hf", 0.2133, 0.2183, 0.8938], ["Hf", 0.6958, 0.1872, 0.7549], ["Hf", 0.4984, 0.1471, 0.6372], ["O", 0.752, 0.2514, 0.4697], ["Hf", 0.5831, 0.7614, 0.6504], ["O", 0.0148, 0.432, 0.7794], ["Hf", 0.182, 0.3201, 0.6335], ["O", 0.4453, 0.6743, 0.5484], ["O", 0.9284, 0.2448, 0.7231], ["O", 0.1419, 0.5843, 0.9744], ["O", 0.4712, 0.1111, 0.5717], ["O", 0.2572, 0.615, 0.7764], ["O", 0.1775, 0.4345, 0.6928], ["O", 0.65, 0.0531, 0.9751]]}, "structure_after_r2scan": {"lattice_angstrom": [[8.708, 4.354, 0.0], [-4.354, 8.708, 0.0], [0.0, 0.0, 29.371]], "sites_fractional": [["Si", 0.0169, 0.0046, 0.4416], ["Si", 0.3071, 0.0991, 0.4431], ["Si", 0.199, 0.3994, 0.4434], ["Si", 0.496, 0.5025, 0.4456], ["Si", 0.3635, 0.8035, 0.447], ["Si", 0.7325, 0.9018, 0.4508], ["Si", 0.6043, 0.2017, 0.444], ["Si", 0.9024, 0.2995, 0.4433], ["Si", 0.7989, 0.5979, 0.4413], ["Si", 0.0863, 0.695, 0.4409], ["C", 0.2525, 0.2504, 0.4078], ["C", 0.3459, 0.9493, 0.4057], ["C", 0.4472, 0.657, 0.4117], ["C", 0.5516, 0.3538, 0.4087], ["C", 0.6544, 0.0444, 0.4114], ["C", 0.7508, 0.753, 0.4088], ["C", 0.8489, 0.448, 0.4069], ["C", 0.9545, 0.1519, 0.4069], ["C", 0.0509, 0.8501, 0.4057], ["C", 0.1472, 0.5471, 0.4066], ["Si", 0.1027, 0.2013, 0.3702], ["Si", 0.1996, 0.9002, 0.369], ["Si", 0.2993, 0.6007, 0.3712], ["Si", 0.4012, 0.301, 0.3709], ["Si", 0.5018, 0.9968, 0.3719], ["Si", 0.5982, 0.7042, 0.3723], ["Si", 0.6994, 0.4, 0.3703], ["Si", 0.8015, 0.0987, 0.3714], ["Si", 0.8994, 0.801, 0.3701], ["Si", 0.9991, 0.4985, 0.3698], ["C", 0.15, 0.05, 0.3336], ["C", 0.45, 0.15, 0.3336], ["C", 0.35, 0.45, 0.3336], ["C", 0.65, 0.55, 0.3336], ["C", 0.55, 0.85, 0.3336], ["C", 0.85, 0.95, 0.3336], ["C", 0.75, 0.25, 0.3336], ["C", 0.05, 0.35, 0.3336], ["C", 0.95, 0.65, 0.3336], ["C", 0.25, 0.75, 0.3336], ["Si", 0.0, 0.0, 0.2965], ["Si", 0.3, 0.1, 0.2965], ["Si", 0.2, 0.4, 0.2965], ["Si", 0.5, 0.5, 0.2965], ["Si", 0.4, 0.8, 0.2965], ["Si", 0.7, 0.9, 0.2965], ["Si", 0.6, 0.2, 0.2965], ["Si", 0.9, 0.3, 0.2965], ["Si", 0.8, 0.6, 0.2965], ["Si", 0.1, 0.7, 0.2965], ["C", 0.25, 0.25, 0.2594], ["C", 0.35, 0.95, 0.2594], ["C", 0.45, 0.65, 0.2594], ["C", 0.55, 0.35, 0.2594], ["C", 0.65, 0.05, 0.2594], ["C", 0.75, 0.75, 0.2594], ["C", 0.85, 0.45, 0.2594], ["C", 0.95, 0.15, 0.2594], ["C", 0.05, 0.85, 0.2594], ["C", 0.15, 0.55, 0.2594], ["Si", 0.1, 0.2, 0.2224], ["Si", 0.2, 0.9, 0.2224], ["Si", 0.3, 0.6, 0.2224], ["Si", 0.4, 0.3, 0.2224], ["Si", 0.5, 1.0, 0.2224], ["Si", 0.6, 0.7, 0.2224], ["Si", 0.7, 0.4, 0.2224], ["Si", 0.8, 0.1, 0.2224], ["Si", 0.9, 0.8, 0.2224], ["Si", 1.0, 0.5, 0.2224], ["C", 0.15, 0.05, 0.1853], ["C", 0.45, 0.15, 0.1853], ["C", 0.35, 0.45, 0.1853], ["C", 0.65, 0.55, 0.1853], ["C", 0.55, 0.85, 0.1853], ["C", 0.85, 0.95, 0.1853], ["C", 0.75, 0.25, 0.1853], ["C", 0.05, 0.35, 0.1853], ["C", 0.95, 0.65, 0.1853], ["C", 0.25, 0.75, 0.1853], ["Si", 0.0, 0.0, 0.1482], ["Si", 0.3, 0.1, 0.1482], ["Si", 0.2, 0.4, 0.1482], ["Si", 0.5, 0.5, 0.1482], ["Si", 0.4, 0.8, 0.1482], ["Si", 0.7, 0.9, 0.1482], ["Si", 0.6, 0.2, 0.1482], ["Si", 0.9, 0.3, 0.1482], ["Si", 0.8, 0.6, 0.1482], ["Si", 0.1, 0.7, 0.1482], ["C", 0.25, 0.25, 0.1112], ["C", 0.35, 0.95, 0.1112], ["C", 0.45, 0.65, 0.1112], ["C", 0.55, 0.35, 0.1112], ["C", 0.65, 0.05, 0.1112], ["C", 0.75, 0.75, 0.1112], ["C", 0.85, 0.45, 0.1112], ["C", 0.95, 0.15, 0.1112], ["C", 0.05, 0.85, 0.1112], ["C", 0.15, 0.55, 0.1112], ["Si", 0.103, 0.1996, 0.0713], ["Si", 0.2021, 0.897, 0.0757], ["Si", 0.2997, 0.5966, 0.0747], ["Si", 0.3962, 0.2982, 0.0724], ["Si", 0.4985, 0.0, 0.0745], ["Si", 0.5999, 0.7003, 0.0757], ["Si", 0.7036, 0.4009, 0.0727], ["Si", 0.8014, 0.1032, 0.074], ["Si", 0.8984, 0.8022, 0.0763], ["Si", 0.9984, 0.4981, 0.0717], ["C", 0.1546, 0.0415, 0.0378], ["C", 0.4455, 0.1459, 0.0349], ["C", 0.3467, 0.4497, 0.0354], ["C", 0.6494, 0.5538, 0.038], ["C", 0.5502, 0.849, 0.0395], ["C", 0.8491, 0.9504, 0.0396], ["C", 0.756, 0.2518, 0.0333], ["C", 0.0526, 0.348, 0.0284], ["C", 0.9459, 0.6569, 0.0394], ["C", 0.2511, 0.7467, 0.0394], ["Si", 0.0036, 0.9852, 0.0045], ["Si", 0.3046, 0.0629, 0.9978], ["Si", 0.2003, 0.4293, 0.9922], ["Si", 0.502, 0.4968, 0.002], ["Si", 0.4061, 0.7829, 0.004], ["Si", 0.6955, 0.9114, 0.004], ["Si", 0.5985, 0.2014, 0.0012], ["Si", 0.9095, 0.2719, 0.9901], ["Si", 0.7906, 0.6302, 0.0034], ["Si", 0.096, 0.7091, 0.0048], ["O", 0.4621, 0.3332, 0.652], ["O", 0.8817, 0.9595, 0.4705], ["O", 0.4203, 0.9175, 0.7943], ["O", 0.2755, 0.3475, 0.8307], ["O", 0.8428, 0.8014, 0.6638], ["O", 0.2555, 0.3814, 0.9428], ["Hf", 0.8901, 0.1737, 0.8778], ["Hf", 0.1231, 0.238, 0.7855], ["O", 0.3216, 0.1239, 0.6419], ["O", 0.6543, 0.849, 0.5868], ["Hf", 0.1415, 0.9528, 0.844], ["O", 0.4995, 0.5385, 0.7152], ["O", 0.4826, 0.2399, 0.8762], ["O", 0.7257, 0.4006, 0.8671], ["O", 0.0501, 0.3505, 0.4689], ["O", 0.3925, 0.559, 0.8662], ["O", 0.5671, 0.17, 0.7137], ["Hf", 0.7913, 0.8647, 0.8529], ["O", 0.0987, 0.6936, 0.7184], ["O", 0.4542, 0.1553, 0.4689], ["O", 0.1446, 0.7489, 0.6193], ["O", 0.8514, 0.6493, 0.7366], ["Hf", 0.3059, 0.6535, 0.7112], ["Hf", 0.5216, 0.0473, 0.8462], ["O", 0.0478, 0.4888, 0.8744], ["Hf", 0.6645, 0.573, 0.7521], ["O", 0.4147, 0.8931, 0.4889], ["O", 0.7073, 0.6101, 0.6145], ["Hf", 0.3247, 0.6651, 0.588], ["Hf", 0.2517, 0.9367, 0.6476], ["O", 0.6688, 0.8485, 0.4991], ["Hf", 0.9413, 0.8449, 0.7278], ["O", 0.2134, 0.7577, 0.8459], ["O", 0.3437, 0.8877, 0.5851], ["O", 0.8395, 0.0386, 0.7236], ["O", 0.3184, 0.0336, 0.8677], ["O", 0.5659, 0.3604, 0.7808], ["O", 0.6013, 0.6193, 0.814], ["O", 0.8941, 0.306, 0.9337], ["O", 0.3629, 0.9172, 0.975], ["Hf", 0.5065, 0.9359, 0.5469], ["O", 0.0759, 0.2334, 0.6259], ["O", 0.7823, 0.4057, 0.7337], ["Hf", 0.8657, 0.5093, 0.9003], ["O", 0.7421, 0.7728, 0.9764], ["Hf", 0.5141, 0.9634, 0.7335], ["Hf", 0.4389, 0.336, 0.7219], ["O", 0.1597, 0.0524, 0.4688], ["O", 0.7665, 0.1796, 0.6427], ["O", 0.099, 0.1801, 0.861], ["O", 0.2212, 0.7371, 0.4706], ["O", 0.8848, 0.2191, 0.8106], ["O", 0.5515, 0.3503, 0.9755], ["O", 0.8847, 0.8479, 0.7947], ["O", 0.1117, 0.0263, 0.784], ["Hf", 0.4297, 0.7376, 0.8306], ["O", 0.0499, 0.847, 0.976], ["O", 0.3311, 0.8707, 0.7074], ["O", 0.3473, 0.4501, 0.4697], ["O", 0.8299, 0.5203, 0.9661], ["O", 0.2508, 0.1317, 0.9525], ["O", 0.4546, 0.6423, 0.9758], ["O", 0.4205, 0.688, 0.647], ["O", 0.5486, 0.9597, 0.6615], ["Hf", 0.9823, 0.4913, 0.7201], ["O", 0.6134, 0.7824, 0.7255], ["O", 0.2915, 0.2246, 0.7482], ["O", 0.9429, 0.646, 0.4669], ["Hf", 0.1929, 0.5395, 0.8323], ["O", 0.9558, 0.1131, 0.9735], ["O", 0.6554, 0.5541, 0.4736], ["Hf", 0.9483, 0.673, 0.6205], ["O", 0.978, 0.5023, 0.6531], ["O", 0.8978, 0.6748, 0.5564], ["Hf", 0.695, 0.678, 0.549], ["Hf", 0.5347, 0.4194, 0.8448], ["O", 0.9585, 0.9691, 0.8778], ["O", 0.6304, 0.0643, 0.788], ["O", 0.5735, 0.8531, 0.8642], ["Hf", 0.9507, 0.1458, 0.6679], ["O", 0.063, 0.9699, 0.6757], ["O", 0.2598, 0.4731, 0.5875], ["O", 0.7177, 0.0664, 0.8741], ["O", 0.8285, 0.6979, 0.8842], ["Hf", 0.2764, 0.2365, 0.8952], ["Hf", 0.7624, 0.2031, 0.756], ["Hf", 0.5656, 0.1564, 0.6362], ["O", 0.7536, 0.2521, 0.4693], ["Hf", 0.6323, 0.7675, 0.6517], ["O", 0.0833, 0.4553, 0.7804], ["Hf", 0.2486, 0.3337, 0.6346], ["O", 0.4836, 0.6692, 0.5465], ["O", 0.9974, 0.2636, 0.7239], ["O", 0.1355, 0.5777, 0.9744], ["O", 0.539, 0.1191, 0.5706], ["O", 0.3289, 0.6298, 0.778], ["O", 0.2448, 0.452, 0.693], ["O", 0.6477, 0.0535, 0.9757]]}, "definitions": "The barrier for holes is the channel's valence edge less the insulator's, and that for electrons is the insulator's conduction edge less the channel's. By our own rule, the glass's valence edge passes over one filled level for every 20 anions, which in oxides usually puts it 0.2 to 0.7 eV under the highest, and with nitrogen can put it further. Its conduction edge passes over up to as many empty levels that are spread over fewer than ten atoms.", "run_times": ["r²SCAN and HSE06 on the channel's crystal in our DFT code (8 atoms): 9 s on 16 vCPUs (AMD EPYC).", "melt, quench and vibrations of the glass with PET-MAD, 6 runs (99 atoms): 858 to 1,550 s each on 4 vCPUs (AMD EPYC, Intel Xeon).", "r²SCAN relaxation of the glass in our DFT code, 6 runs (99 atoms): 121 to 575 s each on 16 vCPUs (AMD EPYC, Intel Xeon).", "levels of the glass in our DFT code, once with HSE06 and twice with dielectric-dependent PBE0, 6 runs (99 atoms): 457 to 883 s each on 16 vCPUs (AMD EPYC, Intel Xeon).", "melt and quench of the insulator on the channel with PET-MAD, 10 runs (228 atoms): 994 to 1,746 s each on 16 vCPUs (AMD EPYC).", "r²SCAN relaxation of the stack in our DFT code, 10 runs (228 atoms): 122 to 511 s each on 16 vCPUs (AMD EPYC, Intel Xeon)."]}